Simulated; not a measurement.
{"formula": "Ti2Ni2Ag", "space_group": "P4/mbm", "property": "optical response and colour of a metal", "method": {"name": "r²SCAN", "program": "dft", "known_error": "In our tests on 21 metals, its reflectance near 633 nm missed the measured one by 4 percentage points in the median, but by 19 to 28 in copper, TiN and AuAl₂, and in an earlier test by 38 in VN."}, "notes": ["The spectrum is that of independent particles, without local fields or spin–orbit coupling. The free electrons' damping isn't calculated, but taken as 0.1 eV. The transitions between bands are smeared by 0.1 eV, and their lifetimes, which would smooth peaks and dips, are left out.", "A reflectance is a flat surface's at normal incidence, and the colour is that of its mirror reflection in daylight. They and ε are means over polarisations. The film is free-standing and has that mean ε, and the sunlight is AM1.5G. The sphere is far smaller than the wavelength, and a value for a range is a mean over photon energy.", "r²SCAN puts the filled d bands of Ag too high, so any transitions from them begin too low, in a true metal by some tenths of an eV.", "The lowest plasmon is taken as the first energy at which ε₁ rises through zero with an ε₂ under 2, or under 5 if that zero is sharp. The strongest peak of energy loss can lie far higher. Over 8 eV ε₁ often grazes zero, so the plasmon can be many eV wide, and another zero could have counted. Its energy hasn't been tested against measurement."], "values": {"unscreened_plasma_energy_of_free_electrons_eV": 3.35, "least_unscreened_plasma_energy_over_polarisations_eV": 3.06, "polarisation_of_plasmon_and_onset": "along c", "lowest_plasmon_eV": 11.65, "interband_onset_eV": null, "reflectance_percent": {"450 nm": 54, "550 nm": 52, "633 nm": 54, "650 nm": 54}, "permittivity_at_633_nm": {"ε1": 5.9, "ε2": 24}, "interband_ε2": {"0.5 eV": 62, "0.75 eV": 49, "1 eV": 33, "1.25 eV": 21, "1.5 eV": 23, "2 eV": 24, "3 eV": 17, "5 eV": 6.8}, "colour_CIELAB": {"L*": 78, "a*": 2, "b*": -1, "C*": 2}, "sunlight_absorbed_by_an_opaque_piece_percent": 44, "daylight_through_a_10_nm_film_percent": 19, "width_of_hyperbolic_range_eV": 0.0, "absorption_of_a_small_sphere_in_water_um2_per_um3": {"400 to 700 nm": 12, "700 to 1350 nm": 5.2}, "mean_interband_ε2_from_800_to_2500_nm": 36}, "structure": {"cell": {"a": 6.94, "c": 2.928}, "sites": [["Ti", "4g", 0.1645, 0.6645, 0], ["Ni", "4h", 0.3716, 0.8716, 0.5], ["Ag", "2b", 0, 0, 0.5]], "relaxed_in": "r²SCAN", "starting_structure": "a calculated one from the Alexandria database"}, "ground_state": {"method": "r²SCAN", "program": "dft", "energy_above_hull_meV_per_atom": 40, "magnetic_order": "none"}, "notes_on_the_results": {"notes": ["The free electrons' plasma energy is 3.35 eV (3.1 across c and 3.9 along c). The plasmon is given for light polarised along c, where the crystal conducts best. That polarisation's ε₁ first rises through zero at 1.30 eV, but with an ε₂ of 27 that is too damped to count as a plasmon. The lowest zero that is sharp, or has little loss, is the plasmon at 11.65 eV.", "Up to 8 eV, the mean ε₂ of the transitions between bands has a local peak of 6.3 at 6.5 eV. For light polarised along c, the ε₂ of the transitions between bands is already over 1 at 0.3 eV, the lowest energy that is looked at, so no onset is given. A clear window, in which it stays under 1 just above the plasmon, is looked for only where the plasmon lies under 5 eV.", "The absorption of a small sphere of it in water has no strong, clear peak between 0.5 and 5 eV, but rises to 70 μm² per μm³ by 5 eV. The sphere's plasmon needs ε₁ near −3.5 and a small ε₂.", "From 2.53 eV to 3.77 eV, ε₁ is negative for one polarisation and positive for another, and that is the widest of several such stretches. But to count as hyperbolic it has to be larger in size than ε₂ in both, and no such range is 0.05 eV wide. Within that stretch it comes nearest at 2.92 eV, where ε is 2.2 + 16i across c and −11 + 22i along c."]}, "run_times": {"this_property": ["r²SCAN single point with independent-particle optics (10 atoms, 450 k-points, 225-point k-mesh for the optics, 165 bands, k·p interpolation between the k-points): 92 s on 4 vCPUs (AMD EPYC)."]}}